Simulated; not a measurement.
{"formula": "CuMo2SbO8", "space_group": "C2/c", "property": "Seebeck coefficient against doping and temperature", "of": {"carriers": "electrons"}, "method": {"name": "Boltzmann equation at a constant relaxation time, on HSE06's bands with spin–orbit coupling, as our own script fitted them to its levels and r²SCAN's", "program": "The DFT code and BoltzTraP2 26.3.1", "known_error": "In our tests on 16 doped crystals with gaps under 1 eV in r²SCAN, it missed 66 measured coefficients by 20 μV/K in the median, and nine in ten by under 70. Our checks add no k-points between the lines that a note describes, so a value can occasionally be off by several times what they show, above all where many bands cross near an edge, as in a supercell."}, "notes": ["Each mass is that of one parabolic band with as many electrons and the same conductivity or Seebeck coefficient. Those are of the electrons alone, and count the undoped crystal's own among them.", "While one sign of carrier conducts, the coefficient depends on how the relaxation time changes with energy, and not on its length. The second set of values has scattering in proportion to the density of states, which in doped crystals missed measurements by more, nearly always falling short, and sometimes had the wrong sign.", "Doping only moves the Fermi level in the static crystal's bands, which is crude at 10²¹ per cm³. Phonon drag and polarons are left out, and whether the crystal can be so doped or so heated isn't calculated.", "The remaining notes are on the crystal's structure and ground state.", "r²SCAN binds monovalent Cu in oxides too weakly against divalent Cu and the metal, by about 0.1 eV for each Cu atom in our test against measurement. So it makes Cu₂O unstable against CuO and Cu, though the real one is stable.", "r²SCAN puts Cu's and Ag's filled d levels too high, so such a compound's gap is typically 0.8 to 1.5 eV too narrow, and can close."], "caution": "Some of these results are doubtful; see the notes after them.", "values": {"net_doping_per_cm3": [1e+18, 1e+19, 1e+20, 1e+21], "seebeck_coefficient_microvolt_per_K": {"300 K": [-655, -456, -261, -99], "600 K": [-742, -544, -347, -160], "900 K": [-778, -587, -389, -195]}, "seebeck_coefficient_with_scattering_by_density_of_states_microvolt_per_K": {"300 K": [-613, -414, -217, -40], "600 K": [-693, -495, -298, -114], "900 K": [-740, -545, -347, -157]}, "seebeck_coefficient_by_axis_microvolt_per_K": {"best conducting": {"300 K": [-658, -460, -265, -100], "600 K": [-741, -542, -345, -156], "900 K": [-774, -581, -383, -187]}, "second": {"300 K": [-644, -446, -250, -89], "600 K": [-738, -540, -343, -161], "900 K": [-779, -588, -391, -199]}, "third": {"300 K": [-689, -492, -309, -180], "600 K": [-820, -622, -425, -232], "900 K": [-832, -667, -469, -272]}}, "conductivity_over_relaxation_time_1e18_per_ohm_m_s": {"300 K": [0.013, 0.13, 1.2, 9.3], "600 K": [0.0088, 0.088, 0.86, 7.3], "900 K": [0.0069, 0.067, 0.66, 5.9]}, "conductivity_over_relaxation_time_by_axis_1e18_per_ohm_m_s": {"best conducting": {"300 K": [0.026, 0.26, 2.6, 20], "600 K": [0.018, 0.18, 1.8, 15], "900 K": [0.014, 0.14, 1.3, 12]}, "second": {"300 K": [0.012, 0.11, 1.1, 7.4], "600 K": [0.0073, 0.073, 0.71, 5.9], "900 K": [0.0057, 0.055, 0.54, 4.9]}, "third": {"300 K": [0.00072, 0.0072, 0.069, 0.78], "600 K": [0.00083, 0.0083, 0.083, 0.89], "900 K": [0.00095, 0.0092, 0.092, 0.94]}}, "undoped_seebeck_coefficient_microvolt_per_K": {"900 K": -769}, "undoped_seebeck_coefficient_with_scattering_by_density_of_states_microvolt_per_K": {"900 K": -845}, "undoped_seebeck_coefficient_by_axis_microvolt_per_K": {"best conducting": {"900 K": -826}, "second": {"900 K": -758}, "third": {"900 K": -262}}, "undoped_conductivity_over_relaxation_time_1e18_per_ohm_m_s": {"900 K": 0.0012}, "undoped_conductivity_over_relaxation_time_by_axis_1e18_per_ohm_m_s": {"best conducting": {"900 K": 0.0024}, "second": {"900 K": 0.001}, "third": {"900 K": 0.00024}}, "undoped_carriers_of_each_sign_per_cm3": {"900 K": 1.6e+17}, "fermi_level_above_the_conduction_band_bottom_eV": {"300 K": [-0.14, -0.08, -0.02, 0.07], "600 K": [-0.34, -0.22, -0.1, 0.04], "900 K": [-0.56, -0.39, -0.2, -0.01]}, "conductivity_mass_in_electron_masses": {"300 K": [2.2, 2.2, 2.3, 3.0], "600 K": [3.2, 3.2, 3.3, 3.8], "900 K": [4.2, 4.2, 4.3, 4.8]}, "seebeck_mass_in_electron_masses": {"300 K": [3.5, 3.5, 3.5, 3.6], "600 K": [3.4, 3.4, 3.4, 3.4], "900 K": [3.2, 3.2, 3.2, 3.1]}, "highest_power_factor_over_relaxation_time_1e10_W_per_m_K2_s": {"300 K": 11, "600 K": 19, "900 K": 22}, "doping_at_that_power_factor_per_cm3": {"300 K": 4e+20, "600 K": 8e+20, "900 K": 1e+21}, "seebeck_coefficient_at_that_power_factor_microvolt_per_K": {"300 K": -162, "600 K": -178, "900 K": -195}, "gap_of_these_bands_eV": 1.51}, "structure": {"cell": {"a": 21.811, "b": 4.907, "c": 5.561, "beta": 100.56}, "sites": [["Cu", "4c", 0.25, 0.25, 0], ["Mo", "8f", 0.1379, 0.2425, 0.2758], ["Sb", "4e", 0, 0.6915, 0.25], ["O", "8f", 0.0525, 0.4108, 0.1179], ["O", "8f", 0.1049, 0.0365, 0.4834], ["O", "8f", 0.1613, 0.4583, 0.9512], ["O", "8f", 0.2112, 0.0823, 0.2802]], "relaxed_in": "r²SCAN", "starting_structure": "a measured one from the Crystallography Open Database"}, "ground_state": {"method": "r²SCAN", "program": "dft", "energy_above_hull_meV_per_atom": 4, "magnetic_order": "none"}, "notes_on_the_results": {"notes": ["The bands are r²SCAN's, corrected by a fit to HSE06's own levels at 36 k-points. Near the edges the fit misses a point that is left out of it by about 6 meV, on average.", "The bands have a gap of 1.51 eV, against a gap of 0.75 eV in r²SCAN with spin–orbit coupling.", "Within 0.3 eV of their bottom, the conduction bands have minima at a point near k = (0.12, 0.24, 0) (2 valleys) and at a point near k = (1, 0.26, 0) (2 valleys, 0.08 eV higher). Here k is in the reciprocal axes of the conventional cell. Valleys with a barrier of under 15 meV between them count as one. Where two bands cross, the interpolation can make the crossing look like a valley.", "The sums count the calculated bands' states within 1.2 eV of the band edges, with BoltzTraP2's limit on the Fermi function's argument (fd._FD_XMAX) set to 60. For the second set, our script finds the mean squared velocity at each energy in bins of 0.005 meV, on up to eight randomly shifted k-meshes.", "BoltzTraP2 interpolated the bands from 659 k-points that symmetry leaves distinct, and misses further points near the edges by about 1 meV. The crystal's lattice planes lie up to 10.7 Å apart, so each k-point near a band edge was put on a line of 16 across the zone, at right angles to those planes. As a check, the sums were repeated with lines of half as many, and with a Fourier series that is smoother from one line to the next, each time with other random shifts. That changes the given tables of Seebeck coefficients and conductivities by 2% or less, with a coefficient's size taken as at least 86 μV/K and at most 500.", "The undoped values hang on the gap, and the coefficient above all on the assumption that electrons and holes have the same relaxation time. At 300 and 600 K so few carriers cross the gap that they aren't given.", "The values without an axis are for grains of all orientations side by side. In so low a symmetry the axes are the conductivity's principal ones, which are found anew at each doping and temperature. It can conduct under 5% as well along the third as it does at best, so the coefficient there is of little use.", "The highest power factor is sought among the dopings of 10¹⁷ to 10²¹ per cm³ that give the coefficient the carriers' own sign, and leave the Fermi level within 0.5 eV of the gap. At 900 K it is still rising at one of those limits."]}, "run_times": {"this_property": ["r²SCAN+SOC single point with band energies, 5 runs (24 atoms, 64 k-points): from 36 s (bands at 6 k-points) to 85 s (bands at 53 k-points) on 16 vCPUs (Intel Xeon), summing to 4.7 min.", "Gaussian-process model of a hybrid's correction to the bands, 3 runs: 1 to 2 s each on 4 vCPUs (AMD EPYC), summing to 5 s.", "HSE06+SOC single point with band energies, 4 runs (24 atoms, 15 k-points, light settings): from 2.0 min (bands at 6 k-points) to 3.1 min (bands at 9 k-points) on 32 vCPUs (Intel Xeon), summing to 10 min.", "r²SCAN+SOC single point with band energies, 8 runs (24 atoms, 64 k-points): from 72 s to 3.9 min (both of those: bands at 67 k-points) on 16 vCPUs (Intel Xeon), summing to 18 min.", "BoltzTraP2, band interpolation and Boltzmann transport, 3 runs (24 atoms, 13 bands): from 16 s (335 irreducible k-points) to 25 s (659 irreducible k-points) on 4 vCPUs (AMD EPYC), summing to 64 s.", "BoltzTraP2, band interpolation and search for valleys (24 atoms, 13 bands, 130 irreducible k-points): 4 s on 4 vCPUs (AMD EPYC).", "Together these used 12 vCPU-hours."]}}